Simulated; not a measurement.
{"reaction": "VBr4 → VBr3 + Br", "what": "Loss of Br from vanadium tetrabromide as a radical, in the gas", "about": "Each species is calculated as one uncharged molecule in vacuum, in its lowest form found, whatever its form in a real solid, liquid or vapour. Molecules are chosen to fill series, and some have never been made.", "series": ["Loss of Br from MBr4 as a radical, in the gas", "Loss of X from VX4 as a radical, in the gas", "Loss of Br from VBrₙ as a radical, in the gas"], "method": {"program": "The DFT code, in Gaussian basis sets, with all electrons and scalar relativity (X2C).", "structures": "Shapes, conformers and spins were searched with the learned potential OrbMol-v2. The lowest few of each spin were then relaxed in PBE0-D3(BJ), which also gave the harmonic vibrations. That used x2c-TZVPPall on C and H, and the energies' basis on other atoms.", "energies": "Single points on those structures, each with a search for lower electronic states, in x2c-TZVPPall (quadruple zeta from K on) with added diffuse functions, and with no counterpoise correction. Open shells are unrestricted, and so is a singlet where that lowers it. Each species has the spin that is lowest in ωB97M-V, which is the main method. ωB97M(2) is a double hybrid. Its second-order term can fail badly for a partly filled d shell, above all in the first row.", "CCSD(T)": "On restricted Hartree–Fock orbitals, in x2c-TZVPPall, plus MP2's change on going to x2c-QZVPPall with added diffuse functions. Hf to Hg instead have cc-pwCVTZ-PP and cc-pwCVQZ-PP, with core potentials. The valence is correlated, with any shells just under it, and the rest is frozen. It isn't extrapolated to a complete basis. Where CCSD(T)'s reference wasn't Hartree–Fock's lowest determinant, both runs of MP2 kept that reference, by maximum overlap. ", "thermal_terms": "An ideal gas at 1 bar, of rigid rotors with PBE0-D3(BJ)'s unscaled harmonic vibrations. The entropy of modes under about 100 cm⁻¹ is damped by Grimme's formula. Only one conformer counts, so entropies and free energies of floppy molecules are rough. All the methods share these terms, and the spin–orbit shift.", "charges_and_bond_orders": "Intrinsic charges and spin populations come from the DFT code's own form of intrinsic atomic orbitals, and bond orders are Wiberg–Mayer indices in similar orbitals.", "spin_orbit_coupling": "Only degenerate radicals' first-order lowering is counted, from their PBE0 orbitals, or for a free atom from the DFT code's built-in PBE atom."}, "check_against_measurements": "On 30 measured transition metals' bond enthalpies (nearly all to F, Cl or methyl, and none of them to Zr or Hf), ωB97M-V is off by a mean of 18 kJ/mol (4.8%), and passes the marks that were set beforehand. Its changes between like molecules are 23% off, and 47 of the 49 clear ones have the right sign. The other methods' mean errors are PBE0-D3(BJ) 3.7%, r²SCAN-D4 6.2%, ωB97M(2) 5.3%, CCSD(T) 3.8% on 25. CCSD(T)'s leaves out 1 case with a free Cu atom or opposed spins, withheld by a rule made after this check showed that such values can be far off.", "check_of_the_search": "Of 139 random reactions that were searched again, with 2.5 times the effort and other random starts, 0 of 263 species and 2 of 32 saddles came out over 4 kJ/mol lower. The largest fall in a barrier was 41 kJ/mol (13%). The reaction enthalpies moved by a mean of 0.1 kJ/mol (0.04%). That leaves out 1 whose repeat hadn't ended.", "doubts": ["Some of these results are doubtful; see the notes after them."], "products_less_reactants": {"enthalpy_at_298_K_kJ_per_mol": {"ωB97M-V": 201.5, "PBE0-D3(BJ)": 232.9, "r²SCAN-D4": 275.3, "ωB97M(2)": 271.9, "CCSD(T)": 244.4}, "agreement": "The 5 values agree on its sign. They span 74 kJ/mol, or 37% of ωB97M-V's.", "its_parts_kJ_per_mol": {"ωB97M-V electronic energy": 219.2, "spin–orbit shift": -16.3, "PBE0-D3(BJ) zero-point energy": -3.5, "heating to 298 K": 2.1}, "PBE0-D3(BJ)_entropy_at_298_K_J_per_mol_K": 146, "ωB97M-V_Gibbs_energy_at_1_bar_kJ_per_mol": {"298 K": 158, "500 K": 128, "700 K": 97}, "D3(BJ)_dispersion's_part_of_PBE0's_value_kJ_per_mol": 11.3}, "the_broken_bond_in_PBE0-D3(BJ)": {"ligand": "Br", "distances_Å": {"V–Br": 2.273}, "bond_order": 1.08, "relaxed_force_constant_N_per_m": 228, "ligand's_intrinsic_charge_e": -0.26, "ligand's_Bader_charge_e": -0.42, "electronic_energy_to_part_the_unrelaxed_fragments_kJ_per_mol": 280, "their_relaxation_afterwards_kJ_per_mol": {"the rest": -29, "the ligand": 0}}, "ceilings_on_the_rate": {"method": "A rough ceiling, as no path was searched: the equilibrium constant, times the rate at which the two products would rejoin if every collision of hard spheres 5 Å across did so, and at most kT/h. A barrier to rejoining, a change of spin or the need to line up makes the real rate lower, perhaps by powers of ten. It's the forward rate alone, in the high-pressure limit, so a small molecule at a reactor's pressure can be far slower, and a surface far faster. The rates aren't checked against measurements, and an error of 10 kJ/mol changes one 8-fold at 300 °C. The methods share their entropies, whose error can be tenfold too, and isn't in the spread.", "200 °C": {"log10_of_the_rate_per_s": {"ωB97M-V": -4.8, "PBE0-D3(BJ)": -8.3, "r²SCAN-D4": -13.0, "ωB97M(2)": -12.6, "CCSD(T)": -9.6}, "spread_across_methods_in_powers_of_ten": 8.1, "in_ωB97M-V": {"set_by": "the products' parting", "ΔH_kJ_per_mol": 201, "log10_of_the_prefactor_of_exp(−ΔH/RT)_per_s": 17.4}}, "300 °C": {"log10_of_the_rate_per_s": {"ωB97M-V": -1.0, "PBE0-D3(BJ)": -3.8, "r²SCAN-D4": -7.7, "ωB97M(2)": -7.4, "CCSD(T)": -4.9}, "spread_across_methods_in_powers_of_ten": 6.7, "in_ωB97M-V": {"set_by": "the products' parting", "ΔH_kJ_per_mol": 201, "log10_of_the_prefactor_of_exp(−ΔH/RT)_per_s": 17.3}}, "400 °C": {"log10_of_the_rate_per_s": {"ωB97M-V": 1.8, "PBE0-D3(BJ)": -0.7, "r²SCAN-D4": -4.0, "ωB97M(2)": -3.7, "CCSD(T)": -1.6}, "spread_across_methods_in_powers_of_ten": 5.7, "in_ωB97M-V": {"set_by": "the products' parting", "ΔH_kJ_per_mol": 201, "log10_of_the_prefactor_of_exp(−ΔH/RT)_per_s": 17.3}}}, "species": [{"species": "VBr4", "name": "vanadium tetrabromide", "formula": "Br4V", "spin": "doublet", "⟨S²⟩_in_ωB97M-V": 0.769, "starts_relaxed": {"by the learned potential": 16, "by DFT, until clearly higher": 5}, "in_PBE0-D3(BJ)": {"bonds_to_the_centre": [{"ligand": "Br", "count": 4, "distances_Å": {"V–Br": 2.273}, "bond_order": 1.08, "relaxed_force_constant_N_per_m": 228, "ligand's_intrinsic_charge_e": -0.26}], "angles_degrees": {"Br–V–Br": [107, 111]}, "centre's_charge_e": {"intrinsic": 1.04, "Bader": 1.7}, "centre's_intrinsic_spin_population": 1.1, "dipole_moment_D": 0.0, "highest_filled_level_eV": -7.74, "orbital_gap_eV": 3.05, "zero_point_energy_kJ_per_mol": 10.7, "entropy_at_298_K_J_per_mol_K": 400, "strongest_harmonic_infrared_bands_[cm⁻¹,km/mol]": [[378, 195], [409, 64]], "atoms_Å": "V 0.000 0.000 0.000; Br 0.456 -2.056 -0.855; Br -2.217 0.204 0.456; Br 0.641 1.531 -1.552; Br 1.120 0.318 1.952"}}, {"species": "VBr3", "name": "vanadium tribromide", "formula": "Br3V", "spin": "triplet", "⟨S²⟩_in_ωB97M-V": 2.025, "spins_tried": ["singlet", "triplet"], "electronic_energies_of_other_low_spins_over_this_one_kJ_per_mol": {"broken-symmetry singlet (a mixture of spins, with ⟨S²⟩ = 0.94 in ωB97M-V)": {"ωB97M-V": 39.7, "PBE0-D3(BJ)": 39.0, "r²SCAN-D4": 35.6, "ωB97M(2)": 37.1}}, "starts_relaxed": {"by the learned potential": 22, "by DFT, until clearly higher": 10}, "in_PBE0-D3(BJ)": {"bonds_to_the_centre": [{"ligand": "Br", "count": 2, "distances_Å": {"V–Br": 2.301}, "bond_order": 0.97, "relaxed_force_constant_N_per_m": 204, "ligand's_intrinsic_charge_e": -0.38}, {"ligand": "Br", "count": 1, "distances_Å": {"V–Br": 2.289}, "bond_order": 1.02, "relaxed_force_constant_N_per_m": 218, "ligand's_intrinsic_charge_e": -0.35}], "angles_degrees": {"Br–V–Br": [114, 123]}, "centre's_charge_e": {"intrinsic": 1.1, "Bader": 1.56}, "centre's_intrinsic_spin_population": 2.17, "dipole_moment_D": 0.62, "highest_filled_level_eV": -7.67, "orbital_gap_eV": 3.67, "zero_point_energy_kJ_per_mol": 7.1, "entropy_at_298_K_J_per_mol_K": 371, "strongest_harmonic_infrared_bands_[cm⁻¹,km/mol]": [[358, 181], [408, 102]], "atoms_Å": "V 0.000 0.000 0.000; Br 1.140 -1.255 -1.556; Br 0.099 2.271 -0.355; Br -1.137 -0.933 1.754"}}, {"species": "Br", "name": "bromine atom", "formula": "Br", "smiles": "[Br]", "spin": "doublet", "⟨S²⟩_in_ωB97M-V": 0.752}], "notes_on_the_results": {"doubts": ["ωB97M-V's reaction energy is 43 kJ/mol below CCSD(T)'s 262 (both electronic), so the main value is unsure.", "The DFT code warned of VBr3 in ωB97M-V (unstable start), so that method's value is less sure.", "The DFT code warned of VBr3 in ωB97M(2) (unstable start), so that method's value is less sure.", "The DFT code warned of VBr3 in r²SCAN-D4 (unstable start), so that method's value is less sure.", "The DFT code warned of VBr3 in CCSD(T) (reference not lowest), so that method's value is less sure."]}, "run_times": ["search over shapes, conformers and spins, with the learned potential OrbMol-v2, 2 runs (4 to 5 atoms): 17 to 25 s each on 4 vCPUs (AMD EPYC).", "PBE0-D3(BJ) relaxations and vibrations, in the DFT code, 3 runs (1 to 5 atoms): 7 to 7,665 s each on 4 vCPUs (AMD EPYC, Intel Xeon).", "single points in four functionals, with PBE0's charges and bond orders, in the DFT code, 4 runs (1 to 5 atoms): 12 to 612 s each on 4 vCPUs (AMD EPYC, Intel Xeon).", "CCSD(T) in a triple-zeta basis, and MP2 in a quadruple-zeta one, in the DFT code, 3 runs (4 to 5 atoms): 451 to 4,009 s each on 16 vCPUs (AMD EPYC, Intel Xeon).", "CCSD(T) in a triple-zeta basis, and MP2 in a quadruple-zeta one, in the DFT code (1 atoms): 4 s on 4 vCPUs (AMD EPYC).", "PBE0-D3(BJ) single points of the two unrelaxed fragments, in the DFT code (4 atoms): 74 s on 4 vCPUs (AMD EPYC)."]}